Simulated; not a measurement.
{"formula": "BaLaCrO4", "space_group": "I4mm", "property": "lattice thermal conductivity", "of": {"temperature_K": 600}, "method": {"name": "the phonons' Boltzmann equation with three-phonon, four-phonon and isotope scattering but none by spins, and wave-like tunnelling between branches, on forces from r²SCAN+U", "program": "The DFT code, phono3py 4.13 and FourPhonon 1.3, with our own scripts for the force constants", "known_error": "In our tests near 300 K, some in PBEsol, crystals that were too anharmonic for this method or had imaginary modes came out at 0.3 to 4 times the measured value."}, "notes": ["The crystal is taken as perfectly ordered, and any mixing of its elements on one kind of site, as in a solid solution, would usually lower the conductivity, and greatly if their masses differ widely.", "An element's sites are numbered in the order in which the structure lists them.", "Wavevectors q are in the reciprocal axes of the conventional cell.", "The remaining notes are on the crystal's structure and ground state.", "In our tests on oxides, the gap in r²SCAN with a U missed measured ones by 0.5 eV on average, and was about as often too wide as too narrow.", "r²SCAN+U can choose the wrong magnetic order, or give one to a crystal that really has none."], "caution": "Some of these results are doubtful; see the notes after them.", "structure": {"cell": {"a": 3.934, "c": 12.773}, "sites": [["Ba", "2a", 0, 0, 0], ["La", "2a", 0, 0, 0.2829], ["Cr", "2a", 0, 0, 0.645], ["O", "2a", 0, 0, 0.4738], ["O", "2a", 0, 0, 0.8008], ["O", "4b", 0, 0.5, 0.1547]], "relaxed_in": "r²SCAN+U (U = 1 eV on Cr)", "starting_structure": "a calculated one from the Alexandria database"}, "values": {"conductivity_W_per_m_K": null}, "ground_state": {"method": "r²SCAN+U", "program": "dft", "energy_above_hull_meV_per_atom": 6, "magnetic_order": "antiferromagnetic"}, "notes_on_the_results": {"notes": ["The conductivity isn't settled, since at 600 K the calculated widths of its phonons are on average 9.1% of their frequencies, and we trust this perturbation theory only up to 8%. Without four-phonon scattering, whose calculated rates are unsure once they are so high, the mean width would be 5.4%. The fitted force constants give no imaginary phonon.", "The solution itself came to 2.13 W/(m K), as a mean over directions. That and the figures below may be far off, and count as no values. In our tests, crystals that were too anharmonic mostly came out at 0.4 to 0.9 times their measured conductivities, but CuI at 4 times. The force constants were fitted to the forces in 72 randomly displaced supercells, with Born charges found by perturbation theory with PBEsol+U, on the crystal as relaxed in that, with a U of 2.8 eV on Cr.", "By direction, the solution came to 2.36 W/(m K) in the plane of a and b, and 1.66 along c.", "The forces are those of the antiferromagnetic state that was calculated, at 0 K. Its spins then have less symmetry than the crystal, so the fit averages the force constants over their domains, and misses the harmonic forces by 1.0%. Heat that the spins carry is left out, and so is their scattering of phonons. That scattering would lower the lattice's part, above all where the spins are disordered. In our test at 300 K, MnF₂, MnO and MnTe, and NiO and Fe₂O₃ with a U, came out at 0.7 to 1.4 times their measured conductivities, but Cr₂O₃ at 3.4 times.", "The heat capacity is 2.78 MJ/(m³ K). In displacements as large as classical thermal motion's, the cubic forces are 19% of the harmonic ones. The strongest bonds set that figure, which says little of a loosely held atom. Over all the modes, most of which carry little heat, the phonons' widths are on average 9.1% of their frequencies, and would be 5.4% without four-phonon scattering. Four-phonon collisions make 23% of the scattering of those that carry the heat.", "Half of the heat is carried by phonons below 55 cm⁻¹, and nine tenths below 338, in a spectrum that reaches 731. Half is carried by free paths of over 13 nm, in modes that hold 0.52% of the heat capacity. Half is carried by phonons that are faster than 3.1 km/s, and half by those that live longer than 3.9 ps. These medians follow whichever modes still carry the heat, so more scattering can raise them.", "By frequency, in steps of 50 cm⁻¹ from zero, the shares of the heat are 40, 31, 9, 2, 2, 3, 4 and 4%, with 4% above 400. By branch, counted from the lowest at each wavevector, the first 6 carry 21, 26, 24, 3, 5 and 1%, and the other 15 together 20%.", "These are the 8 modes with the largest shares of the heat on this mesh of 1,690 wavevectors, each with its number of equivalent wavevectors, its frequency, speed and lifetime, and their joint share: branch 3 at q = (1/13, 0, 0), ×4, 41 cm⁻¹, 6.1 km/s, 16 ps, 7.0%; branch 3 at q = (1/13, 0, 1/5), ×8, 50 cm⁻¹, 5.9 km/s, 8.2 ps, 5.4%; branch 1 at q = (1/13, 0, 0), ×4, 21 cm⁻¹, 3.2 km/s, 39 ps, 4.8%; branch 2 at q = (1/13, 1/13, 1/5), ×8, 38 cm⁻¹, 3.4 km/s, 17 ps, 3.4%; branch 2 at q = (1/13, 1/13, 0), ×4, 34 cm⁻¹, 3.4 km/s, 25 ps, 2.9%; branch 1 at q = (1/13, 0, 1/5), ×8, 27 cm⁻¹, 3.1 km/s, 12 ps, 2.3%; branch 3 at q = (1/13, 1/13, 1/5), ×8, 62 cm⁻¹, 5.5 km/s, 4.0 ps, 2.1%; branch 1 at q = (1/13, 1/13, 0), ×4, 29 cm⁻¹, 3.1 km/s, 20 ps, 1.9%. The modes nearest Γ also stand for the longer waves that the mesh misses, so their shares, and those of the lowest frequencies, depend on the mesh. The four-phonon rates are sampled at random, so the lifetime and share of a mode that is scattered mostly that way can be far off.", "It would be 30% higher without four-phonon scattering, the same with one isotope of each element, and the same by relaxation times, which treat every collision as resisting the flow. Tunnelling between modes gives 22% of it, or 0.47 W/(m K), which is left out of the shares of the heat above. Our own correction for the longest sound waves, which phono3py's mesh samples poorly, gives 12% of the conductivity. In grains of 100 nm, whose walls scatter every phonon, it is 1.77 W/(m K), or 83% as much. That includes 0.47 W/(m K) of tunnelling, which was calculated again with the walls' scattering added to the modes' widths. Of the heat in those grains, tunnelling aside, half is carried below 69 cm⁻¹ and nine tenths below 359, and the lowest three branches carry 64%. With tunnelling, the conductivity within such a grain is 1.94 W/(m K) along a, 1.94 along b and 1.42 along c. Tunnelling isn't calculated again for the mean values without four-phonon scattering and with one isotope of each element, but is held at 0.47 W/(m K).", "By the fitted force constants, the lowest optical mode at Γ is 96 cm⁻¹, moving the atoms mostly perpendicular to c, with 59% of its kinetic energy on La and 31% on Ba; and the lowest mode of the waves that double the cell, at q = (1/2, 1/2, 0), is 48 cm⁻¹, moving the atoms mostly perpendicular to c, with 52% of its kinetic energy on La and 46% on O (33% on O2 and 12% on O3). A mode can be low because its atoms are heavy, so these shares needn't show which atom is held most loosely.", "At 600 K its phonons are strongly damped. Heat then also shifts their frequencies, which is left out, and can change the value by a third or more.", "A separate calculation of its harmonic spectrum, by frozen waves, found no imaginary mode at its own wavevectors."]}, "run_times": {"this_property": ["Drawing of randomly displaced supercells: 1 s on 4 vCPUs (AMD EPYC).", "r²SCAN+U single point, 76 runs (spin-polarised): from 11 s (42 atoms, 6 k-points) to 47 s (70 atoms, 12 k-points) on 16 vCPUs (AMD EPYC), summing to 24 min.", "PBEsol+U single point, 2 runs (14 atoms, spin-polarised): 12 s (48 k-points) and 20 s (200 k-points) on 4 vCPUs (AMD EPYC).", "PBEsol+U relaxation (14 atoms, 48 k-points, spin-polarised, 7 steps): 30 s on 4 vCPUs (AMD EPYC).", "PBEsol+U single point with band energies (14 atoms, 200 k-points, bands at 59 k-points, spin-polarised): 15 s on 16 vCPUs (AMD EPYC).", "PBEsol+U single point with band energies (14 atoms, 200 k-points, bands at 15 k-points, spin-polarised): 24 s on 4 vCPUs (AMD EPYC).", "PBEsol+U DFPT permittivity and Born charges with their ground state (14 atoms, 96 k-points, further k-points of its own for the field's response, spin-polarised): 44 s on 16 vCPUs (AMD EPYC).", "phono3py and FourPhonon, phonon Boltzmann transport with three-phonon scattering and randomly sampled four-phonon processes, after a fit of force constants to given forces (7 atoms, 1,690 three-phonon q-points): 6.6 min on 16 vCPUs (AMD EPYC).", "Together these used 8.5 vCPU-hours."]}}